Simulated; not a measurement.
{"formula": "Mn3Si", "space_group": "Pm-3n", "property": "relaxed structure and formation energy", "method": {"name": "r²SCAN", "program": "dft", "known_error": "On magnetic metals in our tests, it missed measured formation enthalpies by 0.08 eV per atom and volumes by 2% on average. Its competing phases and elements may have used any of our builds. Put on one zero, their energies agreed within 0.13 meV per atom in nine of ten, but about one magnetic run in fifty ended in another state."}, "notes": ["A learned potential took the relaxation's first steps, and DFT finished it. No distortion of lower symmetry was looked for, except any that an order of spins or orbitals brings, so the crystal may be unstable against one.", "The hull is built from a list of measured and predicted phases of these elements, in the same method. Most of those were relaxed by a learned potential and then loosely by DFT, which in a few left the potential's cell as it was.", "In our tests the cohesive energies of 22 transition metals missed by 0.4 eV per atom on average, and a compound carries its elements' errors in proportion.", "The states at the Fermi level are averaged over about 0.1 eV.", "The formation energy is relative to antiferromagnetic δ-Mn (lower in r²SCAN than its usual form) and diamond Si.", "Another structure of this formula, one from the Materials Project in space group I4mm, lies 50 meV per atom below the crystal.", "r²SCAN can give a metal moments that are too large, or that the real one lacks, and can choose the wrong order."], "caution": "Some of these results are doubtful; see the notes after them.", "structure": {"cell": {"a": 4.671}, "sites": [["Mn", "6c", 0.25, 0, 0.5], ["Si", "2a", 0, 0, 0]], "relaxed_in": "r²SCAN", "before_relaxation": {"source": "a calculated one from the Alexandria database", "space_group": "Pm-3n", "cell": {"a": 4.451}, "sites": [["Mn", "6c", 0.25, 0, 0.5], ["Si", "2a", 0, 0, 0]]}}, "values": {"formation_energy_eV_per_atom": -0.172, "energy_above_hull_meV_per_atom": 111, "cohesive_energy_eV_per_atom": 3.76, "band_gap_eV": 0.0, "states_at_fermi_level_per_eV_per_atom": 0.64, "unenhanced_sommerfeld_coefficient_mJ_per_K2_per_mol_of_atoms": 1.52, "density_g_per_cm3": 6.29, "volume_Å3_per_atom": 12.74, "magnetic_order": "antiferromagnetic", "kind_of_order_is_decided_in_this_method": false, "net_moment_μB_per_formula_unit": 0.0, "dimensions_of_bonding": 3, "is_polar": false, "nearest_neighbours_Å": {"Mn–Mn": 2.34, "Mn–Si": 2.61}, "neighbours": {"Mn": "10 Mn (2 at 2.34 and 8 at 2.86 Å) and 4 Si at 2.61 Å", "Si": "12 Mn at 2.61 Å [icosahedron]"}, "lowest_mixture_of_other_formulas": [{"formula": "Mn5Si3", "space_group": "P6_3/mcm", "share_of_atoms": 0.667, "formation_energy_eV_per_atom": -0.378, "structure_is_from": "the Materials Project"}, {"formula": "Mn", "share_of_atoms": 0.333}], "energy_above_that_mixture_meV_per_atom": 80}, "measured": ["Measured on Mn3Si (Fm-3m): Sommerfeld coefficient 17.2 mJ/(K² mol of atoms) (roughly, at low temperatures, from the heat capacity, on a polycrystal).", "Measured on Mn3Si (Fm-3m): band gap 0 eV (metallic, no gap).", "Measured on Mn3Si (Fm-3m): band gap 0 eV (a metal, no gap).", "Measured on Mn3Si (low temperature form, Fm-3m): density 6.71 g/cm³ (pycnometry).", "Measured on Mn3Si (β): density 6.6 g/cm³ (high-temperature form).", "Measured on Mn3Si (Fm-3m): density 6.72 g/cm³.", "Measured on Mn3Si (Fm-3m): formation enthalpy -103 kJ/mol (298 K).", "Measured on Mn3Si (cubic, Fm-3m): formation enthalpy -110.5 kJ/mol, or -0.2863 eV/atom (298 K).", "Measured on Mn3Si (Fm-3m): formation enthalpy -136.8 kJ/mol.", "Measured on Mn3Si (Fm-3m): volume 11.67 Å³/atom (diffraction).", "Measured on Mn3Si (Fm-3m): volume 11.71 Å³/atom (diffraction)."], "notes_on_the_results": {"notes": ["The crystal lies 111 meV per atom above another structure of this formula, one from our own calculations in space group I4/mmm. That structure has a formation energy of −0.283 eV per atom and 12.0 Å³ per atom, and is listed with 4 atoms in its primitive cell. On its own mesh of k-points, that structure's gap is zero in r²SCAN.", "The relaxed crystal is itself among the listed phases, one built by analogy with a form of Cr₃Si.", "The magnetic order is undecided, since the lowest states are too close to rank with confidence.", "A non-collinear magnetic order, of which none was calculated, is likely to be lower.", "In its magnetic order, a distortion strains the crystal by up to 1.3% and shifts atoms by up to 0.05 Å, which is averaged out in the structure that is given."]}, "run_times": {"relaxation_and_ground_state": ["The learned potential PET-OMat, first guess at the structure, which DFT may not use (8 atoms): 7 s on 4 vCPUs (Intel Xeon).", "r²SCAN single point, 23 runs: from 6 s (8 atoms, 500 k-points, light settings) to 34 s (16 atoms, 250 k-points, spin-polarised, light settings) on 4 vCPUs (Intel Xeon), summing to 6.7 min.", "r²SCAN single point, 10 runs (16 atoms, spin-polarised): from 4 s (6×6×6 k-mesh, light settings) to 15 s (250 k-points, light settings) on 16 vCPUs, summing to 76 s.", "r²SCAN relaxation (8 atoms, 500 k-points, spin-polarised, 7 steps): 20 s on 4 vCPUs (Intel Xeon).", "r²SCAN relaxation, 3 runs (spin-polarised): from 4 s (8 atoms, 500 k-points, 5 steps) to 13 s (16 atoms, 216 k-points, 9 steps) on 16 vCPUs (AMD EPYC), summing to 26 s.", "r²SCAN single point with band energies (16 atoms, 448 k-points, bands at 172 k-points, spin-polarised): 38 s on 16 vCPUs (Intel Xeon).", "Together these used 66 vCPU-minutes."]}}